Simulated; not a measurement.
{"formula": "TiNb2S6", "space_group": "C2/m", "property": "Bader charges", "method": {"name": "r²SCAN+rVV10, with Bader's analysis of the density", "program": "our DFT code", "known_error": "In our tests on over 100 crystals, our DFT code's and VASP's mean charges of an element differed by 0.01 e in the median, and by about 0.3 e at most, in perchlorates, where our DFT code's match a calculation with all the electrons."}, "notes": ["A Bader charge is not an oxidation state: in a salt it's usually smaller, and in an alloy it also counts how the atoms share the space.", "Our own script averages the atoms' charges, and gives any maximum of the density on a bond between two like atoms of a non-metal or metalloid to those atoms.", "Electrons between the atoms, as in an electride, count as an atom's unless the density has a maximum there."], "values": {"mean_charges_e": {"Ti": 1.8, "Nb": 1.86, "S": -0.92}, "mean_basin_volumes_Å3": {"Ti": 8.8, "Nb": 12.1, "S": 23.6}}, "structure": {"cell": {"a": 13.116, "b": 3.378, "c": 8.285, "beta": 108.32}, "sites": [["Ti", "2a", 0, 0, 0], ["Nb", "4i", 0.3321, 0, 0.6669], ["S", "4i", 0.0259, 0, 0.3042], ["S", "4i", 0.3101, 0, 0.3587], ["S", "4i", 0.3631, 0, 0.9756]], "relaxed_in": "r²SCAN+rVV10", "starting_structure": "a calculated one from the Alexandria database"}, "ground_state": {"method": "r²SCAN+rVV10", "program": "our DFT code", "energy_above_hull_meV_per_atom": 32, "magnetic_order": "none"}, "run_times": {"this_property": ["Our DFT code, r²SCAN+rVV10 single point with Bader charges (9 atoms, 480 k-points): 10 s on 16 vCPUs (AMD EPYC)."]}}